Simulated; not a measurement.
{"formula": "NiNb2O6", "space_group": "P1", "property": "refractive index and optical absorption", "method": {"name": "r²SCAN+U by independent particles, moved to HSE06's gap, without excitons, local fields, phonons or spin–orbit coupling", "program": "dft", "known_error": "We have no test on magnets, and in our tests on 54 other crystals with direct gaps over 1.2 eV, it missed the refractive index measured below the gap by 3% on average."}, "notes": ["In a magnet one shift for all transitions is crude, and those within an ion's own shell, which colour many such crystals, are missing.", "The onsets share the error of HSE06's gap. In our tests on 44 magnetic insulators of 3d metals, HSE06 missed the measured gap, mostly an edge of absorption, by 0.7 eV on average, and was usually too wide.", "The remaining notes are on the crystal's structure and ground state.", "In our tests on oxides of divalent Mn or Ni, the gap in r²SCAN with a U was mostly too narrow, by up to 1.8 eV.", "r²SCAN+U can choose the wrong magnetic order, or give one to a crystal that really has none."], "structure": {"cell": {"a": 5.612, "b": 5.613, "c": 7.392, "alpha": 71.95, "beta": 72, "gamma": 71.85}, "sites": [["Ni", "1a", 0, 0, 0], ["Ni", "1a", 0.3181, 0.3188, 0.676], ["Nb", "1a", 0.0201, 0.9939, 0.5262], ["Nb", "1a", 0.3257, 0.3003, 0.1546], ["Nb", "1a", 0.6588, 0.66, 0.8121], ["Nb", "1a", 0.674, 0.636, 0.3203], ["O", "1a", 0.0222, 0.6189, 0.1776], ["O", "1a", 0.0942, 0.093, 0.2145], ["O", "1a", 0.2306, 0.2302, 0.4594], ["O", "1a", 0.3103, 0.7051, 0.5], ["O", "1a", 0.3651, 0.9463, 0.8361], ["O", "1a", 0.423, 0.4236, 0.8777], ["O", "1a", 0.558, 0.5536, 0.1354], ["O", "1a", 0.6204, 0.0175, 0.1785], ["O", "1a", 0.7058, 0.307, 0.5003], ["O", "1a", 0.7749, 0.7731, 0.5305], ["O", "1a", 0.8895, 0.8877, 0.7988], ["O", "1a", 0.9451, 0.3656, 0.836]], "relaxed_in": "r²SCAN+U (U = 2.4 eV on Ni)", "starting_structure": "a calculated one from the Alexandria database"}, "values": {"refractive_index_at_long_wavelengths": 2.31, "electronic_permittivity": 5.33, "refractive_index_at_589_nm": 2.4, "refractive_index_at_589_nm_by_polarisation": {"at 24° from c": 2.2, "at 55° from b": 2.47, "at 51° from a": 2.52}, "birefringence_at_long_wavelengths": 0.271, "birefringence_at_589_nm": 0.314, "abbe_number": 19, "onset_of_direct_absorption_at_1_per_μm_eV": 3.74, "onset_above_band_gap_eV": 0.52, "onset_of_direct_absorption_at_10_per_μm_eV": 4.13, "direct_absorption_at_589_nm_per_μm": 0, "efficiency_of_an_ideal_solar_cell_0.5_μm_thick_by_direct_absorption_percent": 0.5}, "ground_state": {"method": "r²SCAN+U", "program": "dft", "energy_above_hull_meV_per_atom": 62, "magnetic_order": "ferrimagnetic"}, "notes_on_the_results": {"notes": ["Every transition is moved up by 0.99 eV, which makes the least direct gap 3.43 eV, as in HSE06. The band gap in HSE06 is 3.22 eV, and without a phonon or the flip of a spin nothing is absorbed between the two.", "The transition across r²SCAN+U's least direct gap, at Γ, is forbidden or nearly so: its Kane energy 2|p|²/m is under 0.01 eV. The first transition at that point whose mean Kane energy is 1 eV or more lies 1.67 eV higher.", "Direct absorption that is under 1 per μm, but can still matter in a thick piece, begins at the least direct gap of 3.43 eV.", "The polarisations' onsets lie close together: their spread, from where one reaches 1 per μm to where all do, is 0.05 eV.", "Up to 10 eV, the mean ε₂, smoothed by 0.1 eV, has a peak of 8.0 at 5.9 eV.", "The remaining notes are on the crystal's structure and ground state.", "The crystal lies 62 meV per atom above another structure of this formula, a measured one (COD 2002316) in space group Pbcn.", "Its opposed Ni moments are equal, as in an antiferromagnet, and it counts as ferrimagnetic only because no symmetry relates their sites."]}, "run_times": {"this_property": ["HSE06 single point with band energies (18 atoms, 48 k-points, bands at 5 k-points, spin-polarised): 1.7 min on 16 vCPUs (AMD EPYC).", "r²SCAN+U single point with independent-particle optics (18 atoms, 240 k-points, 158 bands, k·p interpolation between the k-points, spin-polarised): 2.7 min on 16 vCPUs (AMD EPYC).", "r²SCAN+U single point with independent-particle optics (18 atoms, 240 k-points, 1 k-point for the optics, 55 empty bands, spin-polarised): 2.5 min on 16 vCPUs (AMD EPYC).", "Together these used 1.8 vCPU-hours."]}}